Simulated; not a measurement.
{"formula": "Y2Pd3Ga4", "space_group": "Cmce", "property": "Bader charges", "method": {"name": "r²SCAN, with Bader's analysis of the density", "program": "our DFT code", "known_error": "In our tests on over 100 crystals, our DFT code's and VASP's mean charges of an element differed by 0.01 e in the median, and by about 0.3 e at most, in perchlorates, where our DFT code's match a calculation with all the electrons."}, "notes": ["Sites are numbered by element in the order of the structure's list, and are given only where an element's atoms differ by 0.05 e or more.", "A Bader charge is not an oxidation state: in a salt it's usually smaller, and in an alloy it also counts how the atoms share the space.", "Our own script averages the atoms' charges, and gives any maximum of the density on a bond between two like atoms of a non-metal or metalloid to those atoms.", "Electrons between the atoms, as in an electride, count as an atom's unless the density has a maximum there."], "values": {"mean_charges_e": {"Y": 1.65, "Pd": -0.96, "Ga": -0.11}, "charges_of_unlike_sites_e": {"Pd1": -1.07, "Pd2": -0.9, "Ga1": -0.25, "Ga2": 0.03}, "mean_basin_volumes_Å3": {"Y": 15.7, "Pd": 20.7, "Ga": 17.1}}, "structure": {"cell": {"a": 5.717, "b": 15.063, "c": 7.528}, "sites": [["Y", "8f", 0, 0.11, 0.4088], ["Pd", "4a", 0, 0, 0], ["Pd", "8e", 0.25, 0.2685, 0.25], ["Ga", "8e", 0.25, 0.439, 0.25], ["Ga", "8f", 0, 0.178, 0.0196]], "relaxed_in": "r²SCAN", "starting_structure": "a calculated one from the Alexandria database"}, "ground_state": {"method": "r²SCAN", "program": "our DFT code", "energy_above_hull_meV_per_atom": 51, "magnetic_order": "none"}, "run_times": {"this_property": ["Our DFT code, r²SCAN single point with Bader charges (18 atoms, 320 k-points): 34 s on 16 vCPUs (Intel Xeon)."]}}